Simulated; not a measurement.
{"formula": "Cs2ZnSn3Se8", "space_group": "P2_12_12_1", "property": "relaxed structure and ground state", "method": {"name": "rev-vdW-DF2", "program": "VASP 6.6.1", "in_general": "The crystal is relaxed with density functional theory in VASP, a plane-wave PAW code, using rev-vdW-DF2, a nonlocal van der Waals functional, with spin. DFT starts from a learned potential's guess (PET-MAD or PET-OMat) where that lies near the starting structure, and from the starting structure too where the guess goes far. A few collinear magnetic orders are tried wherever a moment survives, and the relaxation keeps the starting symmetry unless such an order lowers it. All this is at 0 K, for perfectly ordered crystals, without zero-point energy, spin–orbit coupling or a Hubbard U. VASP gives the energies, forces and stresses, and our own optimiser moves the atoms and the cell, with the stress corrected for the finite cutoff."}, "values": {"volume_Å3_per_atom": 32.46, "density_g_per_cm3": 4.82, "formation_energy_eV_per_atom": -0.668, "band_gap_eV": 0.93, "least_direct_gap_eV": 0.93, "magnetic_order": "none"}, "structure": {"cell": {"a": 7.842, "b": 12.546, "c": 18.478}, "sites": [["Cs", "4a", 0.2169, 0.1815, 0.1578], ["Cs", "4a", 0.2494, 0.1206, 0.5513], ["Zn", "4a", 0.0138, 1.0005, 0.3449], ["Sn", "4a", 0.0016, 0.4878, 0.6501], ["Sn", "4a", 0.2206, 0.4253, 0.9846], ["Sn", "4a", 0.2442, 0.4418, 0.3206], ["Se", "4a", 0.0108, 0.1238, 0.9578], ["Se", "4a", 0.0151, 0.1259, 0.7436], ["Se", "4a", 0.0388, 0.8902, 0.2325], ["Se", "4a", 0.0457, 0.8741, 0.4482], ["Se", "4a", 0.231, 0.6245, 0.1572], ["Se", "4a", 0.223, 0.3567, 0.8519], ["Se", "4a", 0.2362, 0.6276, 0.9537], ["Se", "4a", 0.246, 0.1355, 0.3514]], "relaxed_in": "rev-vdW-DF2", "starting_structure": "a measured one from the Crystallography Open Database", "before_relaxation": {"space_group": "P2_12_12_1", "cell": {"a": 7.815, "b": 12.653, "c": 18.375}, "sites": [["Cs", "4a", 0.2308, 0.1818, 0.1561], ["Cs", "4a", 0.2489, 0.1285, 0.5534], ["Zn", "4a", 0.015, 0.9987, 0.3469], ["Sn", "4a", 0.0018, 0.4866, 0.6508], ["Sn", "4a", 0.2285, 0.4298, 0.9851], ["Sn", "4a", 0.2385, 0.4483, 0.3186], ["Se", "4a", 0.0099, 0.1189, 0.9552], ["Se", "4a", 0.0125, 0.1146, 0.7405], ["Se", "4a", 0.0327, 0.8893, 0.2356], ["Se", "4a", 0.0377, 0.8777, 0.4527], ["Se", "4a", 0.2321, 0.62, 0.1561], ["Se", "4a", 0.2399, 0.357, 0.8555], ["Se", "4a", 0.2422, 0.6245, 0.9492], ["Se", "4a", 0.2482, 0.1313, 0.3517]]}}, "measured": ["Measured at an unlisted temperature: a = 7.815 Å, b = 12.653 Å and c = 18.375 Å (Morris et al., Chemistry of Materials, 2013; COD 4001812). The relaxed volume is 0.1% larger. In the measured cell, the relaxed fractional coordinates put every atom within 0.16 Å of its measured place."], "notes_on_the_results": {"notes": ["Relaxed Cs₂ZnSn₃Se₈: space group P2_12_12_1, 56 atoms in the primitive cell, 32.46 Å³ per atom, 4.82 g/cm³", "Neighbours: Cs1 has 10 Se at 3.63 to 4.35 Å and 1 Cs at 4.28 Å [1 more Se at 4.67 Å]. Cs2 has 9 Se at 3.64 to 4.04 Å. Zn has 4 Se (1 at 2.47, 2 at 2.49 and 1 at 2.50 Å) [ZnSe₄ tetrahedron, angles 98 to 119°]. Sn1, Sn2 and Sn3 have 4 Se at 2.51 to 2.63 Å [SnSe₄ tetrahedron, angles 96 to 118°]. Se1 and Se7 have 2 Sn at 2.59 to 2.63 Å (83 to 97° apart) and 3 Cs at 3.64 to 4.10 Å. Se2 and Se6 have 2 Sn at 2.58 to 2.62 Å (84 to 95° apart) and 2 Cs at 3.82 to 4.00 Å. Se3 and Se4 have 1 Zn at 2.49 to 2.50 Å, 1 Sn at 2.51 Å (Zn–Se–Sn 96 to 98°) and 3 Cs at 3.73 to 4.35 Å. Se5 has 1 Zn at 2.47 Å, 1 Sn at 2.53 Å (Zn–Se–Sn 107°) and 1 Cs at 3.75 Å. Se8 has 1 Zn at 2.49 Å, 1 Sn at 2.53 Å (Zn–Se–Sn 99°) and 2 Cs at 3.63 and 3.70 Å. The shortest Sn–Sn distance is 3.47 Å and Zn–Sn 3.74 Å.", "DFT ends in this structure both from the starting structure and from a learned potential's guess.", "Formation energy: −0.668 eV per atom, from bcc Cs (space group Im-3m), hcp Zn (space group P6_3/mmc), grey Sn (space group Fd-3m) and trigonal Se (space group P3_121).", "Magnetism: no moments survive from a start with parallel spins.", "Band gap (rev-vdW-DF2): 0.93 eV, direct, at Γ."]}, "run_times": {"this_calculation": ["The learned potential PET-MAD, first guess at the structure, which DFT may not use (56 atoms): 26 s on 4 vCPUs (AMD EPYC).", "VASP, rev-vdW-DF2 single point, 5 runs (56 atoms): from 13 min (4 k-points, spin-polarised, light settings) to 29 min (16 k-points) on 32 vCPUs, summing to 1.7 h.", "The learned potential PET-OMat, finite-difference Hessian to precondition DFT's relaxation, 4 runs (56 atoms): 17 to 25 s each on 4 vCPUs, summing to 80 s.", "VASP, rev-vdW-DF2 relaxation, 4 runs (56 atoms): from 23 min (4 k-points, 3 steps) to 53 min (4 k-points, 6 steps) on 32 vCPUs, summing to 2.4 h.", "VASP, rev-vdW-DF2 single point with band energies (56 atoms, 12 k-points, bands at 43 k-points): 1.8 h on 32 vCPUs (Intel Xeon).", "Together these used 189 vCPU-hours."]}}